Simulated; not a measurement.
{"formula": "MgPd12Pt3", "space_group": "P4/mmm", "property": "magnetic ground state among collinear orders", "method": {"name": "r²SCAN", "program": "dft", "known_error": "On metals with no moment on V to Ni or in an f shell in our tests, it told rightly whether a magnet has a net moment or is an antiferromagnet in 4 of 7, gave moments to 7 of 18 that have no magnetic order, and made weak magnets' moments several times too large. Its competing phases and elements may have used any of our builds. Put on one zero, their energies agreed within 0.13 meV per atom in nine of ten, but about one magnetic run in fifty ended in another state."}, "notes": ["The moments are spins alone, and a site's is that within a sphere whose radius is about 0.4 of its atom's shortest bond.", "A label such as Pd1 counts that element's sites, in the structure's order.", "The values with spin–orbit coupling rest on a further run, with no atom moved and the spins started along c. All the others leave it out.", "The magnetic orders were compared without spin–orbit coupling, which is strong on Pt, and can change which is lowest."], "caution": "Some of these results are doubtful; see the notes after them.", "values": {"magnetic_order": "ferromagnetic", "kind_of_order_is_decided_in_this_method": false, "net_moment_μB_per_formula_unit": 3.74, "magnetisation_T": 0.18, "site_moments_μB": {"Pd1": 0.16, "Pd2": 0.33, "Pd3": 0.22, "Pd4": 0.18, "Pd5": 0.34, "Pt1": 0.38, "Pt2": 0.27}, "spin_polarisation_at_fermi_level_percent": -33, "with_spin_orbit": {"sizes_of_spin_moments_μB": {"Pd": 0.15, "Pt": 0.15}, "net_spin_moment_μB_per_formula_unit": 2.1}, "without_it_on_the_same_k_points": {"sizes_of_spin_moments_μB": {"Pd": {"from": 0.14, "to": 0.33}, "Pt": {"from": 0.24, "to": 0.36}}, "net_spin_moment_μB_per_formula_unit": 3.55}, "list_of_orders": [{"order": "another order (0.3 μB on only 7/12 of the Pd)", "energy_meV_per_magnetic_atom": -0.2}, {"order": "parallel spins (0.2 μB on only 11/12 of the Pd)", "energy_meV_per_magnetic_atom": 0}, {"order": "no moments", "energy_meV_per_magnetic_atom": 2.4}]}, "structure": {"cell": {"a": 3.903, "c": 15.789}, "sites": [["Mg", "1a", 0, 0, 0], ["Pd", "1c", 0.5, 0.5, 0], ["Pd", "1d", 0.5, 0.5, 0.5], ["Pd", "2h", 0.5, 0.5, 0.2496], ["Pd", "4i", 0, 0.5, 0.1252], ["Pd", "4i", 0, 0.5, 0.3756], ["Pt", "1b", 0, 0, 0.5], ["Pt", "2g", 0, 0, 0.252]], "relaxed_in": "r²SCAN", "starting_structure": "a calculated one from the Alexandria database"}, "ground_state": {"method": "r²SCAN", "program": "dft", "energy_above_hull_meV_per_atom": 26}, "notes_on_the_results": {"notes": ["By their coarse meshes of k-points, the list's energies can be several meV off.", "The polarisation is averaged over about 0.1 eV, and is negative since it favours the minority spin.", "The magnetic order is undecided, since the lowest states are too close to rank with confidence. One of them has opposed spins and no net moment, and the values are for another. DFT often gives a metal weak moments that the real one lacks, so this one's may not be real.", "This is the lowest state found from 11 collinear starts. The list's distances and energies, per magnetic atom, are from rougher runs with fewer k-points, on the structure relaxed from parallel spins. With the two compared states relaxed and with the full k-points, the best other state lies 0.7 meV per magnetic atom higher. The atoms that count as magnetic here are 7/12 of the Pd and all of the Pt."]}}